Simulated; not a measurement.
{"formula": "La8Rh3IrAu4", "space_group": "R-3m", "property": "orbital make-up of the electronic states", "method": {"name": "r²SCAN, with Löwdin's projections of the states", "program": "our DFT code", "known_error": "In our tests on 61 crystals, our DFT code and VASP agreed within 0.05 eV on a centre and 1 point on a share nine times in ten, but another choice of orbitals often changes a share by 10 to 60% of itself, and typically moves a centre by 0.1 eV, or by 0.3 for an early metal's d and 0.7 for a metal's p."}, "notes": ["Our DFT code projects the states on free atoms' orbitals, made orthogonal by Löwdin's method, and our own script averages over energy, so counts and shares are approximate.", "A shell's centre is the mean energy of the middle 80% of its filled states, over all its element's atoms, and its marks are the means around their 10% and 90% points. Its count includes its share of the bonds, so a formally empty shell has one too.", "Energies are from the Fermi level, and states are counted down to −12 eV, or −17 for La 5d. A shell may have gaps between its marks, so its centre is a mean and needn't be a level. Weight in a distant band can pull a mark far out, and the centre too.", "Densities of states are of both spins, and are converged to about 5%, except beside narrow peaks and in dips. Those at the Fermi level are averaged over about 0.1 eV, so beside a steep edge they take in its tail.", "The rest of the states lies in shells that aren't named, such as most elements' outer s, or in no orbital, as between the atoms. Most metals' empty p shells aren't projected on, so their neighbours' counts and shares take in part of that weight.", "The d shell of La is wide enough to take in part of the neighbours' states, so its weight in the filled states and at the Fermi level can be too high.", "The f shell of La is empty in the free atom, so its count is mixed in from other states, and its weight in the filled states and at the Fermi level depends much on the projection.", "These states are calculated without spin–orbit coupling, which would split Au 5d and Ir 5d."], "structure": {"cell": {"a": 8.424, "c": 21.677}, "sites": [["La", "6c", 0, 0, 0.2397], ["La", "18h", 0.1661, 0.8339, 0.573], ["Rh", "9d", 0.5, 0, 0.5], ["Ir", "3b", 0, 0, 0.5], ["Au", "3a", 0, 0, 0], ["Au", "9e", 0.5, 0, 0]], "relaxed_in": "r²SCAN", "starting_structure": "a calculated one from the Alexandria database"}, "values": {"filled_shells": {"La 5d": {"electrons_per_atom": 2.1, "centre_eV": -2.34, "lower_mark_eV": -4.8, "upper_mark_eV": -0.3}, "La 4f": {"electrons_per_atom": 0.2, "centre_eV": -2.13, "lower_mark_eV": -4.1, "upper_mark_eV": -0.4}, "Rh 4d": {"electrons_per_atom": 8.4, "centre_eV": -2.42, "lower_mark_eV": -3.0, "upper_mark_eV": -2.0}, "Ir 5d": {"electrons_per_atom": 8.0, "centre_eV": -2.58, "lower_mark_eV": -3.2, "upper_mark_eV": -2.1}, "Au 5d": {"electrons_per_atom": 9.6, "centre_eV": -4.96, "lower_mark_eV": -5.2, "upper_mark_eV": -4.6}}, "states_at_the_fermi_level_per_eV_per_atom": 0.47, "mean_states_per_eV_per_atom_in_ranges_from_the_fermi_level": {"−1.5 to 0 eV": 0.35, "−0.3 to 0 eV": 0.45, "0 to 0.3 eV": 0.56, "0 to 1.5 eV": 1.03}, "shares_at_the_fermi_level_percent": {"La 5d": 57, "La 4f": 6, "Rh 4d": 3, "Au 5d": 2, "Ir 5d": 1, "the rest": 31}, "states_at_the_fermi_level_per_eV_per_atom_of_its_element": {"La 5d": 0.54, "La 4f": 0.06, "Rh 4d": 0.078, "Ir 5d": 0.08, "Au 5d": 0.029}}, "ground_state": {"method": "r²SCAN", "program": "our DFT code", "energy_above_hull_meV_per_atom": 39, "magnetic_order": "none"}, "notes_on_the_results": {"notes": ["Within 1.5 eV of the Fermi level the density of states, per eV and atom and averaged over about 0.1 eV, is highest (2.00) at +1.15 eV. Within 1.5 eV of the Fermi level it is lowest (0.060) at −1.30 eV."]}, "run_times": {"this_property": ["Our DFT code, r²SCAN single point with density of states (16 atoms, 5×5×5 k-mesh, 10×10×10 k-mesh for the density of states): 2.0 min on 16 vCPUs (Intel Xeon)."]}}